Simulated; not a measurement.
{"material": "amorphous SiO₂", "defect": "O vacancy", "method": "These results are calculated by density functional theory, in the hybrid HSE06 unless a key names another functional. The film is modelled by 6 periodic cells, with no surface, which were chosen from 12 for a low energy, a wide gap and few dangling bonds. First the learned potential PET-MAD-S 1.6 quenched them from the melt at about 80 K/ps, with springs to keep hot anions from pairing. r²SCAN then aged each by keeping whichever of over 100 local disturbances lowered it, and r²SCAN+rVV10 relaxed it to zero stress. Plain r²SCAN then relaxed its atoms once more. Each site is a random O atom of a cell. The film only relaxes about the defect, and isn't melted or annealed with it. The search can move the defect by a bond or more, and to another place at each charge. Our plane-wave PAW DFT code relaxed each charge at fixed volume and spin, first in r²SCAN (500 eV) from distorted starts and from the neighbouring charges' structures, and then in HSE06 (450 eV) from the best of those, at the k-point (¼, ¼, ¼), with Γ too for the band edges. Spin–orbit coupling and zero-point motion are left out. Charged cells have Kumagai and Oba's correction, and vertical levels that of Gake et al., both in our own code, with the film's dielectric constants from perturbation theory in r²SCAN, at Γ in one to three of its cells.", "known_error": "In our tests, mostly on vacancies, H and main-group guests in oxides and nitrides, a site's thermodynamic level in HSE06 moved by 0.05 eV in VASP at the same structures (root mean square), by 0.2 in a cell four times as large, and by 0.2 with 60% more starts, which moved a mean of six sites by 0.1. Most hardly moved, and a few by 1 eV or more. Those starts moved HSE06's vertical levels by 0.4 eV, and formation energies in both HSE06 and r²SCAN by 0.2, apart from two sites in Si₃N₄. Where we compared them, HSE06's gaps of such cells lay from about 1.5 eV under measured ones (SiO₂ and AlN) to about 1 over (Nb₂O₅), so whether a level near an edge is in a real film's gap isn't settled.", "check_against_measurements": "In HSE06, eleven vertical levels in amorphous oxides were 0.9 eV from measured absorption, photoemission and detrapping energies (root mean square), which misses our bar of 0.6, though an absorption also has the attraction that these leave out. The error in a change was 1.2 eV, against 2.1 for predicting none. HSE06's thermodynamic levels in two silicate glasses failed against redox potentials in melts: under 80% of pairs were in order, and changes were worse than predicting none. A melt compensates each charge and these cells don't, and the errors follow the defect's charge, by about 1 eV for each unit.", "warnings": ["Some of these results are doubtful; see the notes after them."], "definitions": "A level is the Fermi level at which two relaxed charges are equal in energy, whatever barrier lies between them. A vertical level keeps the atoms of its first charge, and has no attraction between electron and hole. Each method's edges are its own highest filled and lowest empty levels of the same cell with nothing added. They can be tail states, and they and the film's own traps can lie on the miscoordinated atoms that a fast quench leaves. U is the level at which a charge gains an electron less that at which it loses one. It is given only at sites where every carrier is on or beside the defect, so its mean needn't be the difference of the mean levels. A carrier counts as spread if under about half of it lies in a sphere of 15 atoms' volume. So small a cell can't hold a shallow, hydrogen-like state. A state with no unpaired electron is spin-restricted. Each method has its own state of each charge, which is the lowest that it found, except that one with a spread carrier has to be 0.7 eV lower to count, and one with a carrier trapped elsewhere 0.5 eV. Charges that weren't tried can be lower, as the film itself can trap further carriers. A bond is any contact within 0.45 Å of the covalent radii's sum that no third atom bridges at over 80°. Formation energies have the Fermi level at the method's own valence edge, and exchange atoms with O₂ molecules. They leave out what the glass itself gained, where undoing the defect shows a gain. That as first relaxed is of the vacancy where it was made, with no search. An atom's spin or share is that in its Voronoi cell.", "charges_tried": ["+2", "+1", "0", "−1", "−2"], "site": "1 of 12", "place_angstrom": [11.14, 4.56, 11.08], "bonds_of_the_O_that_was_there_in_r2scan": "Si at 1.60, Si at 1.63 Å", "the_host_cells_atoms_by_number_of_bonds_in_r2scan": {"O": {"2": 72}, "Si": {"4": 36}}, "structure_before_relaxing_made_from_the_r2scan_host": {"lattice_angstrom": [[11.376, -0.183, 0.083], [-0.183, 11.779, 0.377], [0.083, 0.377, 11.96]], "positions_angstrom": {"O1": [1.97, 9.82, 11.91], "O2": [2.3, 9.64, 4.19], "O3": [10.48, 2.21, 10.49], "O4": [1.3, 4.61, 3.98], "O5": [5.87, 3.27, 6.01], "O6": [4.55, 8.43, 3.78], "O7": [4.61, 11.02, 4.01], "O8": [11.03, 9.3, 10.87], "O9": [1.16, 7.24, 3.78], "O10": [1.61, 10.75, 9.49], "O11": [3.93, 6.27, 11.7], "O12": [4.97, 10.13, 6.44], "O13": [10.45, 5.49, 7.13], "O14": [9.49, 6.19, 12.12], "O15": [6.29, 6.56, 4.25], "O16": [8.74, 8.62, 4.32], "O17": [3.85, 6.69, 9.14], "O18": [0.23, 9.35, 2.57], "O19": [5.28, 1.68, 1.22], "O20": [6.49, 10.69, 10.13], "O21": [9.2, 9.83, 6.56], "O22": [8.81, 4.47, 2.39], "O23": [4.32, 10.02, 8.95], "O24": [0.41, 2.1, 4.07], "O25": [6.4, 5.69, 6.76], "O26": [2.71, 11.08, 7.15], "O27": [5.01, 6.68, 1.91], "O28": [6.47, 3.86, 8.61], "O29": [10.86, 10.85, 0.69], "O30": [0.01, 9.15, 5.22], "O31": [6.12, 5.9, 10.27], "O32": [1.33, 6.48, 8.06], "O33": [1.57, 1.25, 7.79], "O34": [4.58, 4.18, 1.63], "O35": [8.68, 10.7, 11.4], "O36": [2.53, 0.57, 12.23], "O37": [7.26, 2.81, 3.79], "O38": [0.4, 1.68, 1.44], "O39": [8.39, 0.94, 9.36], "O40": [8.34, 3.88, 6.79], "O41": [9.13, 7.06, 2.36], "O42": [0.98, 3.34, 6.29], "O43": [3.51, 9.99, 1.9], "O44": [5.22, 8.38, 10.73], "O45": [10.27, 3.97, 5.01], "O46": [10.62, 11.44, 3.35], "O47": [2.98, 8.46, 7.41], "O48": [6.85, 8.41, 2.46], "O49": [8.49, 4.7, 10.19], "O50": [8.59, 6.02, 5.35], "O51": [1.84, 8.19, 9.87], "O52": [10.85, 8.11, 7.69], "O53": [10.34, 6.46, 9.56], "O54": [6.0, 0.86, 5.24], "O55": [10.48, 1.89, 7.87], "O56": [2.49, 5.82, 1.98], "O57": [6.36, 3.37, 11.1], "O58": [7.77, 2.43, 1.17], "O59": [2.82, 2.29, 1.79], "O60": [9.56, 1.97, 2.91], "O61": [0.11, 10.85, 7.28], "O62": [9.08, 9.69, 2.03], "O63": [10.58, 11.65, 9.97], "O64": [0.95, 3.55, 8.92], "O65": [7.04, 0.82, 11.59], "O66": [11.23, 5.51, 2.11], "O67": [4.67, 2.54, 3.69], "O68": [4.29, 10.86, 11.42], "O69": [7.08, 10.49, 5.05], "O70": [1.66, 2.88, 11.32], "O71": [7.17, 8.11, 6.27], "Si72": [8.43, 8.43, 2.76], "Si73": [10.99, 1.27, 2.9], "Si74": [2.52, 7.44, 8.6], "Si75": [9.83, 5.47, 10.72], "Si76": [10.29, 10.69, 11.25], "Si77": [1.83, 1.63, 0.7], "Si78": [5.08, 9.95, 10.34], "Si79": [6.75, 4.14, 7.05], "Si80": [5.96, 2.37, 4.67], "Si81": [9.43, 4.84, 6.08], "Si82": [3.73, 9.78, 3.46], "Si83": [5.6, 11.08, 5.29], "Si84": [8.33, 2.94, 2.59], "Si85": [7.11, 6.62, 5.65], "Si86": [11.09, 6.58, 8.14], "Si87": [2.96, 10.51, 0.49], "Si88": [1.41, 11.43, 8.04], "Si89": [4.35, 2.66, 2.11], "Si90": [10.75, 9.39, 6.72], "Si91": [0.4, 3.38, 10.44], "Si92": [3.75, 9.9, 7.46], "Si93": [4.8, 6.82, 10.46], "Si94": [0.4, 3.55, 4.8], "Si95": [1.25, 9.54, 10.5], "Si96": [0.92, 8.83, 3.95], "Si97": [9.98, 1.26, 9.28], "Si98": [6.57, 1.88, 0.26], "Si99": [9.66, 5.68, 1.75], "Si100": [1.19, 5.85, 2.94], "Si101": [0.66, 2.57, 7.66], "Si102": [8.03, 9.31, 5.59], "Si103": [5.67, 7.51, 3.1], "Si104": [7.53, 11.69, 10.82], "Si105": [10.56, 10.31, 2.19], "Si106": [3.94, 5.63, 1.33], "Si107": [6.88, 4.48, 10.05]}}, "gap_in_hse06_ev": 7.56, "gap_in_r2scan_ev": 6.42, "levels": [{"charges": "+2/+1", "above_valence_edge_in_hse06_ev": 3.5, "below_conduction_edge_in_hse06_ev": 4.07, "above_valence_edge_in_r2scan_ev": 2.58}, {"charges": "+1/0", "above_valence_edge_in_hse06_ev": 2.45, "below_conduction_edge_in_hse06_ev": 5.11, "above_valence_edge_in_r2scan_ev": 1.72}, {"charges": "0/−1", "above_valence_edge_in_hse06_ev": 7.47, "below_conduction_edge_in_hse06_ev": 0.09, "above_valence_edge_in_r2scan_ev": 6.45}, {"charges": "−1/−2", "above_valence_edge_in_hse06_ev": 7.67, "below_conduction_edge_in_hse06_ev": -0.11, "above_valence_edge_in_r2scan_ev": 6.83, "notes_on_hse06": ["Here it lies above the conduction edge, so charge −2 is at best metastable."]}, {"charges": "+2/0", "above_valence_edge_in_hse06_ev": 2.97, "below_conduction_edge_in_hse06_ev": 4.59, "above_valence_edge_in_r2scan_ev": 2.15}], "vertical_levels": [{"from_charge": "+2", "to_charge": "+1", "above_valence_edge_in_hse06_ev": 6.42, "below_conduction_edge_in_hse06_ev": 1.14}, {"from_charge": "+1", "to_charge": "+2", "above_valence_edge_in_hse06_ev": -0.55, "below_conduction_edge_in_hse06_ev": 8.11, "notes_on_hse06": ["Here it lies within the valence band."]}, {"from_charge": "+1", "to_charge": "0", "above_valence_edge_in_hse06_ev": 5.19, "below_conduction_edge_in_hse06_ev": 2.38}, {"from_charge": "0", "to_charge": "+1", "above_valence_edge_in_hse06_ev": 0.04, "below_conduction_edge_in_hse06_ev": 7.53}, {"from_charge": "−1", "to_charge": "0", "above_valence_edge_in_hse06_ev": 6.28, "below_conduction_edge_in_hse06_ev": 1.28}, {"from_charge": "−2", "to_charge": "−1", "above_valence_edge_in_hse06_ev": 5.55, "below_conduction_edge_in_hse06_ev": 2.02}], "u_by_charge_in_hse06_ev": {"+1": -1.05, "0": 5.02, "−1": 0.2}, "neutral_formation_energy_as_first_relaxed_in_hse06_ev": 5.04, "neutral_formation_energy_as_first_relaxed_in_r2scan_ev": 5.2, "states_in_hse06": [{"charge": "+2", "unpaired_electrons": 0, "lowest_of_the_charges_tried_at_fermi_levels": "below 2.97 eV", "formation_energy_in_hse06_ev": -0.91, "formation_energy_in_r2scan_ev": 0.9, "correction_included_in_hse06_ev": 1.26, "O_atoms_that_moved_over_1.2_angstrom_and_may_have_moved_the_defect": 5, "unpaired_electrons_tried_in_either_method": [0], "starts": {"HSE06": 1, "r²SCAN": 15}, "largest_force_ev_per_angstrom": 0.019, "relaxed_positions_of_atoms_that_moved_over_0.15_angstrom": {"O1": [1.98, 10.1, 11.83], "O2": [2.35, 9.5, 4.26], "O3": [10.04, 3.37, 10.52], "O6": [4.64, 8.19, 4.02], "O7": [4.66, 10.78, 3.93], "O8": [11.02, 9.96, 10.69], "O10": [1.48, 11.57, 9.58], "O11": [3.82, 6.67, 11.78], "O12": [5.04, 10.38, 6.5], "O13": [10.55, 5.19, 7.25], "O14": [9.66, 5.53, 12.09], "O15": [6.53, 6.41, 4.19], "O16": [8.81, 8.51, 4.23], "O17": [3.63, 6.99, 9.26], "O18": [0.16, 9.35, 2.82], "O20": [6.52, 10.98, 10.13], "O22": [8.89, 4.55, 2.59], "O23": [4.26, 10.34, 9.04], "O28": [6.19, 3.89, 8.56], "O29": [10.95, 10.91, 0.94], "O30": [0.13, 8.91, 5.49], "O31": [5.83, 6.0, 10.21], "O32": [1.29, 6.74, 8.03], "O33": [0.71, 0.93, 6.89], "O34": [4.51, 4.26, 1.38], "O35": [8.76, 11.12, 11.39], "O36": [2.81, 0.21, 13.11], "O38": [0.52, 1.53, 1.53], "O39": [8.48, 1.33, 9.49], "O40": [8.25, 3.83, 6.9], "O41": [9.08, 7.06, 1.95], "O43": [3.59, 9.33, 1.93], "O44": [5.3, 8.57, 10.63], "O45": [10.21, 3.83, 5.11], "O46": [10.49, 11.46, 3.51], "O47": [3.13, 8.65, 7.34], "O49": [8.16, 5.01, 9.94], "O50": [8.71, 6.0, 5.55], "O51": [1.73, 8.83, 9.53], "O52": [10.36, 7.74, 7.8], "O53": [10.66, 5.88, 9.73], "O54": [5.97, 0.87, 4.94], "O55": [10.47, 2.39, 8.1], "O57": [6.25, 3.51, 11.08], "O58": [7.75, 2.73, 1.13], "O60": [9.59, 2.02, 2.73], "O61": [0.16, 10.21, 7.73], "O63": [10.81, 12.66, 10.63], "O64": [1.53, 2.43, 8.8], "O65": [7.03, 1.04, 11.63], "O67": [4.67, 2.79, 3.63], "O68": [4.4, 10.9, 11.63], "O70": [2.0, 1.7, 11.27], "Si74": [2.45, 7.75, 8.51], "Si75": [9.62, 4.99, 10.59], "Si76": [10.32, 11.16, 11.49], "Si77": [1.99, 1.26, 0.97], "Si78": [5.14, 10.16, 10.38], "Si81": [9.42, 4.71, 6.2], "Si82": [3.79, 9.47, 3.54], "Si86": [11.06, 6.35, 8.23], "Si87": [3.14, 10.32, 0.76], "Si88": [1.21, 11.38, 7.78], "Si89": [4.34, 2.82, 2.05], "Si90": [10.64, 9.03, 6.88], "Si91": [1.31, 1.33, 9.92], "Si92": [3.84, 10.1, 7.5], "Si93": [4.68, 7.07, 10.48], "Si95": [1.24, 10.0, 10.44], "Si96": [0.94, 8.73, 4.12], "Si97": [9.86, 2.12, 9.55], "Si98": [6.54, 2.1, 0.28], "Si101": [0.6, 2.44, 7.44], "Si103": [5.76, 7.39, 3.17], "Si104": [7.52, 12.01, 10.83], "Si105": [10.52, 10.29, 2.41], "Si107": [6.59, 4.61, 9.95]}}, {"charge": "+1", "unpaired_electrons": 1, "carriers": "on or beside the defect", "formation_energy_in_hse06_ev": 2.59, "formation_energy_in_r2scan_ev": 3.48, "correction_included_in_hse06_ev": 0.37, "atoms_with_most_spin": [{"atom": "Si91", "spin": 0.69, "from_where_the_vacancy_was_made_angstrom": 1.6, "bonds": "O at 1.59, O at 1.60, O at 1.85 Å"}], "unpaired_electrons_tried_in_either_method": [1], "starts": {"HSE06": 1, "r²SCAN": 22}, "largest_force_ev_per_angstrom": 0.02, "relaxed_positions_of_atoms_that_moved_over_0.15_angstrom": {"O1": [2.0, 9.93, 11.81], "O3": [10.51, 3.39, 10.45], "O8": [11.04, 9.88, 10.67], "O9": [1.33, 7.21, 3.82], "O10": [1.75, 11.08, 9.46], "O11": [3.92, 6.42, 11.73], "O14": [9.8, 5.48, 12.07], "O16": [8.76, 8.38, 4.2], "O17": [3.73, 6.88, 9.23], "O18": [0.12, 9.27, 2.8], "O20": [6.59, 10.94, 10.14], "O21": [9.28, 9.73, 6.4], "O22": [8.89, 4.49, 2.53], "O23": [4.44, 10.19, 8.9], "O28": [6.2, 3.86, 8.61], "O29": [10.96, 10.85, 0.93], "O30": [0.17, 8.89, 5.45], "O33": [1.42, 1.24, 7.43], "O35": [8.8, 11.07, 11.41], "O39": [8.49, 1.42, 9.63], "O40": [8.26, 3.89, 6.97], "O41": [9.0, 7.02, 1.86], "O42": [0.98, 3.49, 6.29], "O44": [5.3, 8.53, 10.68], "O45": [10.16, 3.85, 5.08], "O46": [10.54, 11.42, 3.49], "O49": [8.24, 4.65, 10.07], "O51": [1.64, 8.46, 9.68], "O52": [10.61, 7.97, 7.86], "O53": [10.56, 5.94, 9.62], "O54": [6.14, 0.81, 5.13], "O55": [10.55, 2.26, 8.11], "O57": [6.14, 3.45, 11.15], "O58": [7.68, 2.67, 1.16], "O59": [2.78, 2.24, 1.96], "O61": [0.14, 10.63, 7.43], "O63": [10.77, 12.58, 10.68], "O64": [1.39, 3.43, 8.91], "O65": [7.0, 0.97, 11.67], "O66": [11.23, 5.68, 2.14], "O69": [7.16, 10.37, 4.91], "O70": [1.74, 2.96, 11.48], "Si72": [8.4, 8.31, 2.62], "Si74": [2.47, 7.61, 8.56], "Si75": [9.71, 4.98, 10.57], "Si76": [10.4, 11.16, 11.42], "Si78": [5.19, 10.12, 10.31], "Si83": [5.71, 11.03, 5.2], "Si90": [10.75, 9.22, 6.82], "Si91": [0.97, 3.83, 10.41], "Si93": [4.76, 6.99, 10.48], "Si95": [1.26, 9.85, 10.38], "Si96": [0.98, 8.77, 4.07], "Si97": [10.02, 1.9, 9.58], "Si98": [6.47, 2.02, 0.33], "Si102": [8.1, 9.18, 5.45], "Si104": [7.58, 11.97, 10.89], "Si105": [10.52, 10.25, 2.37], "Si107": [6.61, 4.51, 10.03]}}, {"charge": "0", "unpaired_electrons": 0, "carriers": "on or beside the defect", "lowest_of_the_charges_tried_at_fermi_levels": "above 2.97 eV and below 7.47 eV", "formation_energy_in_hse06_ev": 5.04, "formation_energy_in_r2scan_ev": 5.2, "shortest_new_or_shortened_unbridged_contacts_between_the_films_cations": ["Si75–Si91 at 2.37 Å"], "unpaired_electrons_tried_in_either_method": [0, 2], "starts": {"HSE06": 1, "r²SCAN": 34}, "largest_force_ev_per_angstrom": 0.03, "relaxed_positions_of_atoms_that_moved_over_0.15_angstrom": {"O3": [10.32, 2.28, 10.52], "O6": [4.46, 8.55, 3.24], "O13": [10.37, 5.67, 7.03], "O14": [9.81, 5.89, 12.09], "O15": [6.12, 6.78, 4.29], "O20": [6.52, 10.6, 10.25], "O27": [5.16, 6.54, 1.83], "O36": [2.42, 0.82, 11.85], "O41": [9.19, 7.0, 2.19], "O43": [3.22, 10.54, 1.94], "O48": [6.93, 8.36, 2.34], "O50": [8.45, 5.96, 5.22], "O53": [10.48, 6.35, 9.56], "O70": [1.35, 3.25, 11.44], "Si75": [9.95, 5.24, 10.62], "Si77": [1.71, 1.78, 0.6], "Si82": [3.67, 9.94, 3.34], "Si87": [2.86, 10.76, 0.39], "Si91": [0.11, 3.61, 10.43], "Si99": [9.79, 5.59, 1.74], "Si103": [5.67, 7.56, 2.94]}}, {"charge": "−1", "unpaired_electrons": 1, "carriers": "on or beside the defect", "lowest_of_the_charges_tried_at_fermi_levels": "above 7.47 eV", "formation_energy_in_hse06_ev": 12.51, "formation_energy_in_r2scan_ev": 11.66, "correction_included_in_hse06_ev": 0.49, "O_atoms_that_moved_over_1.2_angstrom_and_may_have_moved_the_defect": 2, "atoms_with_most_spin": [{"atom": "Si91", "spin": 0.69, "from_where_the_vacancy_was_made_angstrom": 3.8, "bonds": "O at 1.76, O at 1.76 Å"}], "unpaired_electrons_tried_in_either_method": [1], "starts": {"HSE06": 1, "r²SCAN": 21}, "largest_force_ev_per_angstrom": 0.029, "relaxed_positions_of_atoms_that_moved_over_0.15_angstrom": {"O1": [1.98, 9.87, 11.75], "O3": [9.95, 3.36, 10.53], "O5": [5.88, 3.08, 6.08], "O6": [4.5, 8.28, 3.75], "O7": [4.66, 10.86, 3.88], "O8": [10.99, 9.93, 10.66], "O10": [1.71, 11.13, 9.45], "O11": [3.8, 6.61, 11.78], "O14": [9.71, 5.54, 12.05], "O16": [8.74, 8.34, 4.23], "O17": [3.65, 6.98, 9.22], "O18": [0.08, 9.3, 2.8], "O20": [6.55, 10.94, 10.09], "O21": [9.22, 9.69, 6.45], "O23": [4.37, 10.21, 8.88], "O27": [5.06, 6.48, 1.95], "O28": [6.24, 3.86, 8.64], "O29": [10.89, 10.86, 0.92], "O30": [0.13, 8.94, 5.46], "O31": [5.84, 6.02, 10.24], "O32": [1.32, 6.59, 7.93], "O33": [1.25, 1.21, 7.3], "O34": [4.32, 4.13, 1.45], "O35": [8.75, 11.05, 11.4], "O36": [2.55, 0.48, 12.41], "O37": [7.39, 2.83, 3.9], "O39": [8.49, 1.32, 9.45], "O40": [8.26, 3.81, 6.95], "O41": [9.07, 7.06, 1.88], "O42": [1.03, 3.52, 6.34], "O43": [3.49, 9.76, 1.81], "O44": [5.26, 8.56, 10.66], "O45": [10.2, 3.8, 5.1], "O49": [8.16, 5.11, 9.94], "O50": [8.55, 5.85, 5.39], "O51": [1.52, 8.51, 9.58], "O52": [10.54, 7.89, 7.85], "O53": [10.65, 5.87, 9.65], "O54": [6.09, 0.78, 5.0], "O55": [10.61, 2.41, 8.19], "O57": [6.38, 3.59, 11.21], "O59": [2.85, 2.06, 2.09], "O61": [0.1, 10.56, 7.5], "O63": [10.7, 12.63, 10.7], "O64": [1.62, 3.32, 8.95], "O65": [7.01, 1.02, 11.57], "O67": [4.8, 2.73, 3.69], "O69": [7.12, 10.31, 4.94], "O70": [2.12, 2.93, 11.5], "Si72": [8.41, 8.32, 2.64], "Si74": [2.39, 7.65, 8.51], "Si75": [9.64, 4.96, 10.54], "Si76": [10.35, 11.22, 11.4], "Si77": [1.96, 1.61, 0.8], "Si78": [5.14, 10.15, 10.28], "Si81": [9.38, 4.68, 6.16], "Si82": [3.72, 9.65, 3.39], "Si83": [5.66, 10.99, 5.15], "Si86": [11.08, 6.39, 8.19], "Si90": [10.7, 9.17, 6.87], "Si91": [3.01, 3.14, 10.0], "Si93": [4.65, 7.05, 10.48], "Si95": [1.2, 9.88, 10.34], "Si97": [9.98, 2.02, 9.61], "Si98": [6.55, 2.04, 0.3], "Si99": [9.69, 5.58, 1.64], "Si101": [0.84, 2.7, 7.73], "Si102": [8.07, 9.13, 5.48], "Si104": [7.57, 11.98, 10.78], "Si105": [10.49, 10.3, 2.37], "Si107": [6.61, 4.63, 10.01]}}, {"charge": "−2", "unpaired_electrons": 0, "carriers": "on or beside the defect", "formation_energy_in_hse06_ev": 20.18, "formation_energy_in_r2scan_ev": 18.49, "correction_included_in_hse06_ev": 1.81, "unpaired_electrons_tried_in_either_method": [0], "starts": {"HSE06": 1, "r²SCAN": 28}, "largest_force_ev_per_angstrom": 0.022, "relaxed_positions_of_atoms_that_moved_over_0.15_angstrom": {"O3": [10.62, 2.76, 10.61], "O6": [4.53, 8.3, 3.86], "O7": [4.66, 10.9, 3.85], "O8": [11.03, 9.53, 10.78], "O10": [1.68, 10.92, 9.52], "O11": [3.78, 6.62, 11.76], "O14": [9.63, 5.8, 12.03], "O18": [0.11, 9.31, 2.69], "O20": [6.54, 10.89, 10.1], "O23": [4.4, 10.2, 8.86], "O28": [6.22, 3.86, 8.57], "O30": [0.11, 9.18, 5.34], "O31": [5.82, 5.84, 10.33], "O32": [1.32, 6.56, 7.9], "O33": [1.53, 1.27, 7.61], "O34": [4.38, 4.18, 1.38], "O36": [2.61, 0.34, 12.55], "O39": [8.53, 1.22, 9.57], "O41": [9.06, 7.07, 2.08], "O43": [3.63, 9.63, 1.8], "O44": [5.25, 8.48, 10.58], "O45": [10.19, 3.85, 5.09], "O49": [8.24, 4.95, 9.98], "O51": [1.71, 8.34, 9.68], "O52": [10.67, 7.99, 7.68], "O53": [10.51, 6.22, 9.63], "O54": [5.98, 0.86, 5.01], "O55": [10.55, 2.12, 8.05], "O61": [0.05, 10.74, 7.47], "O63": [10.71, 12.05, 10.26], "O64": [1.28, 3.56, 8.97], "O67": [4.71, 2.73, 3.6], "O70": [1.82, 2.47, 11.24], "Si75": [9.05, 6.43, 10.53], "Si76": [10.33, 10.89, 11.31], "Si77": [1.88, 1.47, 0.72], "Si78": [5.15, 10.08, 10.27], "Si82": [3.76, 9.64, 3.39], "Si87": [3.02, 10.37, 0.51], "Si91": [0.81, 3.79, 10.64], "Si93": [4.68, 6.95, 10.46], "Si97": [10.11, 1.68, 9.56], "Si101": [0.76, 2.69, 7.75], "Si104": [7.61, 11.85, 10.85], "Si107": [6.71, 4.53, 9.99]}}], "notes_on_the_results": {"warnings": ["HSE06 often shares a hole between two O in silica, as at five of our six sites of Al there, where spin resonance finds it on one."]}}